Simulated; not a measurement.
{"formula": "CsRb2HgH5", "space_group": "I4/mcm", "property": "Bader charges", "method": {"name": "r²SCAN, with Bader's analysis of the density", "program": "our DFT code", "known_error": "In our tests on over 100 crystals, our DFT code's and VASP's mean charges of an element differed by 0.01 e in the median, and by about 0.3 e at most, in perchlorates, where our DFT code's match a calculation with all the electrons."}, "notes": ["Sites are numbered by element in the order of the structure's list, and are given only where an element's atoms differ by 0.05 e or more.", "A Bader charge is not an oxidation state: in a salt it's usually smaller, and in an alloy it also counts how the atoms share the space.", "Our own script averages the atoms' charges, and gives any maximum of the density on a bond between two like atoms of a non-metal or metalloid to those atoms.", "The values leave out spin–orbit coupling.", "The remaining notes are on the crystal's structure and ground state.", "The gap in r²SCAN is typically 20 to 30% too narrow, by our tests."], "values": {"mean_charges_e": {"Cs": 0.78, "Rb": 0.8, "Hg": 0.07, "H": -0.49}, "charges_of_unlike_sites_e": {"H1": -0.76, "H2": -0.42}, "mean_basin_volumes_Å3": {"Cs": 39.6, "Rb": 29.8, "Hg": 30.2, "H": 14.4}}, "structure": {"cell": {"a": 8.109, "c": 12.242}, "sites": [["Cs", "4a", 0, 0, 0.25], ["Rb", "8h", 0.1803, 0.6803, 0], ["Hg", "4b", 0, 0.5, 0.25], ["H", "4c", 0, 0, 0], ["H", "16l", 0.1249, 0.6249, 0.3395]], "relaxed_in": "r²SCAN", "starting_structure": "a calculated one from the Alexandria database"}, "ground_state": {"method": "r²SCAN", "program": "our DFT code", "energy_above_hull_meV_per_atom": 0, "magnetic_order": "none"}, "run_times": {"this_property": ["Our DFT code, r²SCAN single point with Bader charges (18 atoms, 5×5×5 k-mesh): 11 s on 4 vCPUs (AMD EPYC)."]}}